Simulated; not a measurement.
{"formula": "V7(PO4)6", "space_group": "P-1", "property": "Bader charges", "method": {"name": "r²SCAN+U (U = 1 eV on V), with Bader's analysis of the density", "program": "our DFT code", "known_error": "In our tests on over 100 crystals, our DFT code's and VASP's mean charges of an element differed by 0.01 e in the median, and by about 0.3 e at most, in perchlorates, where our DFT code's match a calculation with all the electrons."}, "notes": ["Sites are numbered by element in the order of the structure's list, and are given only where an element's atoms differ by 0.05 e or more.", "A Bader charge is not an oxidation state: in a salt it's usually smaller, and in an alloy it also counts how the atoms share the space.", "Our own script averages the atoms' charges, and gives any maximum of the density on a bond between two like atoms of a non-metal or metalloid to those atoms.", "The remaining notes are on the crystal's structure and ground state.", "In our tests on oxides, the gap in r²SCAN with a U missed measured ones by 0.5 eV on average, and was about as often too wide as too narrow.", "r²SCAN+U can choose the wrong magnetic order, or give one to a crystal that really has none."], "structure": {"cell": {"a": 6.398, "b": 8.084, "c": 9.267, "alpha": 106, "beta": 108.43, "gamma": 101.95}, "sites": [["V", "1a", 0, 0, 0], ["V", "2i", 0.0454, 0.7127, 0.5205], ["V", "2i", 0.2746, 0.8107, 0.2829], ["V", "2i", 0.3908, 0.4646, 0.1172], ["P", "2i", 0.0956, 0.593, 0.8367], ["P", "2i", 0.2254, 0.142, 0.7686], ["P", "2i", 0.3982, 0.2418, 0.3725], ["O", "2i", 0.0149, 0.1781, 0.6586], ["O", "2i", 0.0684, 0.5464, 0.6556], ["O", "2i", 0.1309, 0.7868, 0.929], ["O", "2i", 0.1231, 0.5327, 0.1644], ["O", "2i", 0.2088, 0.945, 0.7051], ["O", "2i", 0.2262, 0.1985, 0.9437], ["O", "2i", 0.2471, 0.2862, 0.4659], ["O", "2i", 0.2737, 0.05, 0.2389], ["O", "2i", 0.3057, 0.5335, 0.9167], ["O", "2i", 0.3664, 0.7514, 0.5027], ["O", "2i", 0.4534, 0.2615, 0.773], ["O", "2i", 0.4506, 0.3739, 0.2893]], "relaxed_in": "r²SCAN+U (U = 1 eV on V)", "starting_structure": "a calculated one from the Materials Project"}, "values": {"mean_charges_e": {"V": 1.86, "P": 3.89, "O": -1.51}, "charges_of_unlike_sites_e": {"V1": 1.66, "V2": 2.05, "V3": 1.61, "V4": 2.01, "O1": -1.53, "O2": -1.5, "O3": -1.55, "O4": -1.53, "O5": -1.5, "O6": -1.52, "O7": -1.48, "O8": -1.54, "O9": -1.51, "O10": -1.52, "O11": -1.51, "O12": -1.48}, "mean_basin_volumes_Å3": {"V": 9.5, "P": 2.7, "O": 13.7}}, "ground_state": {"method": "r²SCAN+U", "program": "our DFT code", "energy_above_hull_meV_per_atom": 11, "magnetic_order": "antiferromagnetic"}, "run_times": {"this_property": ["Our DFT code, r²SCAN+U single point with Bader charges (74 atoms, 48 k-points, spin-polarised): 9.3 min on 16 vCPUs (AMD EPYC)."]}}